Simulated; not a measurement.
{"formula": "VCr3Al2C2", "space_group": "P3m1", "property": "surface energy and work function", "of": {"face": "(1 0 -1 1)", "terminations": ["V, with C at 1.02 Å beneath it as cut", "Al, with Cr at 0.45 Å and C at 1.02 Å beneath it as cut"]}, "method": {"name": "r²SCAN on a slab", "program": "dft", "known_error": "In our r²SCAN tests on four faces of Fe and Ni, work functions were 0.25 to 1.0 eV too low, and Fe's mean surface energy matched measurement; other magnets' are untested."}, "notes": ["The slab was started in the crystal's magnetic order, and no other was tried at the face.", "The surface stress is rough: in our test on one face of a metal, it went from 0.8 to 1.9 N/m with the mesh and the thickness.", "The moments are sizes, for each element's outermost atoms, however deep those lie. Each is within a sphere whose radius is about 0.4 of its atom's shortest bond, so a change in that bond at the face changes the value by that alone.", "The cut isn't flat, but goes round some atoms.", "The slab's two sides differ, so its energy and stress are their means, and any pair of numbers is in the order of the terminations.", "The slab is bare and stoichiometric. A learned potential (PET-OMat) chose its cut and starting positions, from which r²SCAN relaxed it, with its middle held. A reconstruction may have been missed, and no other thickness was tried.", "The remaining notes are on the crystal's structure and ground state.", "r²SCAN puts the magnetic metals Cr, Fe and Co too low in energy beside many of their compounds, so one that has been made can seem unstable, most of all where that element is among its competing phases.", "r²SCAN can give a metal moments that are too large, or that the real one lacks, and can choose the wrong order."], "caution": "The crystal's structure or ground state is in some doubt; see the notes after the results.", "values": {"mean_surface_energy_J_per_m2": 2.2, "work_function_eV": [4.07, 4.4], "mean_tensile_surface_stress_averaged_over_directions_N_per_m": 1.3, "outer_atoms_move_out_from_slab_middle_A": [{"V": -0.14}, {"Al": -0.1}], "moment_within_spheres_of_topmost_atoms_μB": [{"Cr": 1.97}, {"Cr": 2.01}], "their_moment_within_spheres_in_the_crystal_μB": [{"Cr": 1.31}, {"Cr": 1.33}]}, "structure": {"cell": {"a": 2.863, "c": 12.908}, "sites": [["V", "1a", 0, 0, 0], ["Cr", "1a", 0, 0, 0.3313], ["Cr", "1b", "1/3", "2/3", 0.5006], ["Cr", "1b", "1/3", "2/3", 0.8268], ["Al", "1a", 0, 0, 0.6627], ["Al", "1b", "1/3", "2/3", 0.1673], ["C", "1c", "2/3", "1/3", 0.4157], ["C", "1c", "2/3", "1/3", 0.9124]], "relaxed_in": "r²SCAN", "starting_structure": "a calculated one, made by putting other elements into a structure from the Materials Project or the Crystallography Open Database and relaxing it with the learned potential PET-OMat", "slab": {"atoms": 48, "thickness_A": 14.6, "surface_cell": {"a": 2.86, "b": 13.21, "gamma": 96.2}}}, "ground_state": {"method": "r²SCAN", "program": "dft", "energy_above_hull_meV_per_atom": 48, "magnetic_order": "antiferromagnetic"}, "notes_on_the_results": {"notes": ["The cut breaks 21.3 Cr–Cr (2.77 to 2.86 Å), 10.7 Al–Al (2.86 Å), 8.0 Cr–Al (2.65 to 2.68 Å), 8.0 Cr–C (2.00 to 2.02 Å), 5.3 V–Al (2.72 Å), 5.3 V–Cr (2.78 Å), 5.3 V–V (2.86 Å) and 2.7 V–C (2.00 Å) bonds per nm², for the two new faces together.", "The remaining notes are on the crystal's structure and ground state.", "In its magnetic order, a distortion strains the crystal by up to 0.3% and shifts atoms by up to 0.04 Å, which is averaged out in the structure that is given."]}, "run_times": {"this_property": ["The learned potential PET-OMat, first guess at the structure, which DFT may not use (16 atoms): 11 s on 4 vCPUs (AMD EPYC).", "The learned potential PET-OMat, screening and relaxations of candidate slabs, 4 runs: from 40 s (at most 96 atoms, 1 face) to 3.7 min (at most 96 atoms, 10 faces) on 16 vCPUs, summing to 8.2 min.", "r²SCAN relaxation in a fixed cell, 3 runs (spin-polarised, cell with vacuum): from 94 s (16 atoms, 104 k-points, 4 steps) to 9.8 min (80 atoms, 21 k-points, 6 steps) on 16 vCPUs (Intel Xeon), summing to 18 min.", "r²SCAN single point, 6 runs (spin-polarised): from 65 s (16 atoms, 209 k-points, cell with vacuum) to 16 min (80 atoms, 50 k-points, cell with vacuum) on 16 vCPUs (Intel Xeon), summing to 36 min.", "Together these used 16 vCPU-hours.", "These runs were for 3 cuts of its faces together."]}}